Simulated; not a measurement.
{"material": "amorphous In₄₈Hf₂₄Sn₁₆W₁₂ oxide", "family": "amorphous oxide semiconductors", "design": {"base": "In", "second": "Sn", "second_percent": 16, "third": "W", "third_percent": 12, "fourth": "Hf", "fourth_percent": 24}, "nominal_atomic_percent": {"Hf": 8.33, "In": 16.67, "O": 65.28, "Sn": 5.56, "W": 4.17}, "method": "One cell of this glass, which learned potentials quenched from the melt and DFT then relaxed. One cell's values scatter about the glass's. Springs kept the hot anions from pairing. So fast a quench leaves more disorder than a real glass has, and the composition may really crystallise or unmix. VASP then calculated the cells in r²SCAN+rVV10 at one k-point, without spin. A cell counts as relaxed if no force is over 0.15 eV/Å. A learned potential proposes how the ions follow a strain or a field, and directions in which it slides are pinned. That can leave one cell's modulus a fifth too high. The moduli are Voigt's averages, an upper bound. Neighbours are counted within 1.32 times the cation's usual distance to its three nearest anions, and their means are over the cations. The mean bond length averages each kind of bond's median. The formation energy is from the elements' crystals and molecules, whose runs had their own cutoff and k-meshes, with no correction. The electrons' responses are plain r²SCAN's. The spectrum is of independent electrons on a finer mesh, with the empty bands raised by HSE06's shift. Tauc's line is fitted where α is 30,000 to 200,000 per cm, and no gap is given where it ends well below the cells' lowest transitions. The index is at 633 nm, from ε∞ in a finite field, with that spectrum's dispersion.", "check_against_measurements": {"summary": "Against measurements on dense films and bulk glasses of oxides and oxynitrides, this method's mean error, and its root-mean-square error in a change, were: density 1% low and 5% (45 cases); Young's modulus 18% low and 21% (29 cases); index 1% high and 3% (34 cases); dielectric constant κ 3% low and 37% (76 cases); Tauc gap 13% low and 23% (31 cases, and 1 with no value). Over amorphous materials of all sorts, they were 1% high and 2% for 50 bond lengths, and 1% high and 13% for 53 coordination numbers. No formation energy or thermal conductivity was compared.", "properties": {"density": {"bar": "met", "least_change_taken_as_resolved": "12%"}, "Young's modulus": {"bar": "missed, with an error in a change of 21% (23% among films), against a bar of 11% and 64% for predicting no change", "least_change_taken_as_resolved": "26%"}, "refractive index": {"bar": "missed, with an error in a change of 4.1% among films, against a bar of 3.5% and 19% for predicting no change", "least_change_taken_as_resolved": "7%"}, "dielectric constant κ": {"bar": "missed, with an error in a change of 37% (45% among films), against a bar of 15% and 90% for predicting no change", "least_change_taken_as_resolved": "57%"}, "mean bond length": {"bar": "missed, with an error in a change of 2.7% among films, against a bar of 2% and 22% for predicting no change", "least_change_taken_as_resolved": "4%"}, "mean coordination number": {"bar": "missed, with an error in a change of 13% (15% among films), against a bar of 10% and 69% for predicting no change", "least_change_taken_as_resolved": "17%"}}}, "atoms_in_the_cell": {"Hf": 9, "In": 18, "O": 67, "Sn": 5, "W": 4}, "density_g_per_cm3": 7.556, "youngs_modulus_gpa": 97.494, "mean_coordination": 5.833, "mean_bond_length_angstrom": 2.107, "formation_energy_ev_per_atom": -2.331, "bulk_modulus_gpa": 81.553, "shear_modulus_gpa": 37.476, "failures": [], "structure_from_the_learned_potential": {"cubic_cell_side_angstrom": 11.057, "positions_angstrom": {"Hf": [[7.694, 9.637, 7.057], [2.736, 6.835, 1.85], [2.111, 1.173, 7.351], [6.573, 6.589, 9.012], [4.375, 0.559, 4.794], [0.804, 5.546, 4.155], [0.308, 10.199, 2.243], [5.605, 6.662, 5.822], [9.238, 2.714, 3.4]], "In": [[6.672, 5.42, 3.072], [8.921, 4.942, 5.821], [2.553, 8.684, 4.997], [6.863, 1.127, 9.479], [10.99, 10.187, 5.871], [4.662, 9.472, 7.52], [9.852, 1.84, 0.544], [1.358, 3.865, 9.528], [7.816, 10.75, 3.201], [6.072, 1.584, 1.509], [5.236, 9.338, 10.805], [4.01, 3.814, 3.613], [3.564, 6.222, 9.245], [10.189, 2.009, 7.132], [10.232, 5.337, 1.511], [10.197, 10.358, 9.42], [1.242, 2.247, 3.922], [4.859, 3.638, 6.998]], "O": [[1.035, 8.474, 6.363], [3.38, 4.109, 9.793], [7.738, 7.067, 2.297], [3.691, 5.053, 1.711], [9.21, 9.778, 0.255], [5.688, 3.667, 2.24], [8.105, 4.234, 3.844], [9.312, 3.471, 8.389], [6.057, 10.945, 6.006], [11.011, 3.789, 3.25], [3.538, 2.178, 6.441], [3.719, 2.054, 0.66], [3.983, 9.731, 3.989], [6.28, 10.259, 8.57], [2.183, 4.128, 4.526], [3.224, 10.604, 6.448], [2.627, 1.044, 9.279], [2.291, 6.944, 3.894], [0.979, 2.205, 11.038], [7.923, 5.59, 7.834], [9.988, 3.129, 5.429], [10.662, 4.612, 10.411], [2.468, 7.016, 10.851], [6.582, 7.905, 7.253], [3.205, 10.18, 10.747], [1.814, 5.726, 8.264], [1.089, 5.737, 2.038], [5.701, 0.219, 3.097], [9.211, 9.162, 5.585], [0.929, 9.831, 4.045], [6.02, 2.035, 7.764], [7.9, 5.386, 10.355], [7.204, 7.993, 10.462], [9.402, 9.275, 2.699], [0.847, 1.089, 5.599], [0.586, 10.63, 10.959], [5.924, 0.169, 11.054], [10.888, 5.905, 6.051], [4.093, 7.898, 6.222], [8.968, 9.178, 8.353], [6.236, 2.806, 10.783], [8.155, 1.355, 1.98], [7.025, 9.06, 4.299], [7.614, 6.482, 5.134], [9.674, 7.141, 0.579], [10.682, 1.121, 2.629], [5.277, 6.914, 3.748], [3.278, 1.807, 3.631], [5.349, 5.757, 10.41], [9.184, 3.586, 1.439], [0.975, 2.786, 7.86], [0.72, 8.628, 9.019], [5.131, 5.62, 7.696], [0.09, 0.163, 7.74], [10.058, 6.434, 3.558], [6.893, 9.37, 1.626], [9.018, 1.088, 9.883], [1.334, 8.561, 1.582], [10.052, 6.57, 8.747], [5.675, 2.164, 4.926], [8.25, 1.221, 4.632], [4.374, 8.226, 1.424], [2.004, 0.308, 1.776], [4.677, 8.068, 9.167], [5.085, 4.773, 5.197], [7.54, 3.357, 6.297], [8.337, 0.679, 7.155]], "Sn": [[5.46, 8.827, 2.993], [1.699, 8.857, 10.689], [4.747, 4.037, 0.254], [0.527, 7.076, 7.622], [8.724, 7.836, 4.059]], "W": [[8.344, 8.33, 0.799], [7.041, 1.671, 6.079], [9.225, 5.043, 9.232], [2.395, 0.961, 0.115]]}}, "structure_relaxed_by_dft": {"cubic_cell_side_angstrom": 11.011, "positions_angstrom": {"Hf": [[7.652, 9.608, 7.038], [2.741, 6.779, 1.857], [2.067, 1.156, 7.293], [6.564, 6.597, 8.985], [4.336, 0.545, 4.776], [0.804, 5.493, 4.168], [0.268, 10.136, 2.162], [5.558, 6.625, 5.774], [9.18, 2.707, 3.409]], "In": [[6.66, 5.394, 2.956], [8.865, 4.942, 5.815], [2.497, 8.64, 4.978], [6.877, 1.141, 9.425], [10.911, 10.185, 5.789], [4.633, 9.442, 7.484], [9.805, 1.856, 0.552], [1.384, 3.85, 9.476], [7.776, 10.698, 3.252], [6.049, 1.583, 1.514], [5.271, 9.323, 10.752], [4.022, 3.79, 3.636], [3.567, 6.217, 9.186], [10.114, 2.017, 7.11], [10.187, 5.302, 1.517], [10.194, 10.302, 9.376], [1.261, 2.185, 3.805], [4.705, 3.639, 7.113]], "O": [[0.954, 8.454, 6.312], [3.459, 4.034, 9.587], [7.745, 7.039, 2.267], [3.649, 4.985, 1.651], [9.3, 9.775, 0.338], [5.669, 3.644, 2.214], [8.021, 4.213, 3.841], [9.227, 3.422, 8.413], [5.999, 10.896, 5.991], [10.958, 3.752, 3.208], [3.517, 2.137, 6.376], [3.734, 2.069, 0.636], [3.926, 9.685, 3.971], [6.261, 10.223, 8.554], [2.165, 4.068, 4.497], [3.16, 10.538, 6.409], [2.587, 1.039, 9.226], [2.294, 6.882, 3.897], [0.987, 2.215, 10.997], [7.929, 5.605, 7.821], [9.926, 3.147, 5.411], [10.644, 4.58, 10.392], [2.454, 6.933, 10.804], [6.538, 7.886, 7.222], [3.243, 10.16, 10.717], [1.828, 5.704, 8.202], [1.083, 5.709, 2.048], [5.661, 0.183, 3.091], [9.126, 9.179, 5.536], [0.889, 9.782, 3.974], [5.939, 2.027, 7.737], [7.865, 5.382, 10.355], [7.227, 8.011, 10.411], [9.343, 9.207, 2.708], [0.839, 1.099, 5.527], [0.654, 10.586, 10.891], [5.952, 0.191, 0.003], [10.84, 5.881, 6.044], [4.048, 7.859, 6.201], [8.963, 9.122, 8.305], [6.256, 2.814, 10.708], [8.104, 1.348, 2.022], [6.953, 8.981, 4.298], [7.563, 6.462, 5.135], [9.674, 7.121, 0.574], [10.614, 1.1, 2.573], [5.243, 6.844, 3.686], [3.304, 1.792, 3.576], [5.332, 5.765, 10.392], [9.086, 3.582, 1.438], [0.961, 2.794, 7.801], [0.786, 8.605, 8.968], [5.142, 5.627, 7.691], [0.085, 0.168, 7.681], [10.005, 6.373, 3.571], [6.878, 9.327, 1.619], [9.012, 1.063, 9.856], [1.353, 8.513, 1.566], [10.047, 6.535, 8.758], [5.661, 2.157, 4.863], [8.242, 1.205, 4.674], [4.356, 8.186, 1.395], [1.988, 0.332, 1.784], [4.659, 8.057, 9.14], [4.984, 4.737, 5.273], [7.488, 3.37, 6.307], [8.257, 0.7, 7.186]], "Sn": [[5.409, 8.806, 2.973], [1.768, 8.807, 10.639], [4.743, 4.009, 0.207], [0.521, 7.057, 7.596], [8.68, 7.785, 4.065]], "W": [[8.359, 8.324, 0.821], [6.97, 1.698, 6.074], [9.187, 5.013, 9.235], [2.398, 0.958, 0.113]]}}, "run_times": ["melt and quench on the learned potential PET-MAD-S 1.6 (with VASP's single points, to correct its pressure), 6 runs (98 to 103 atoms): 2,753 to 8,317 s each on 16 vCPUs (AMD EPYC).", "r²SCAN+rVV10 relaxation in VASP, 6 runs (98 to 103 atoms): 723 to 5,369 s each on 16 vCPUs (AMD EPYC, Intel Xeon).", "r²SCAN response to a field in VASP, 4 runs (98 to 103 atoms): 1,080 to 2,722 s each on 16 vCPUs (AMD EPYC, Intel Xeon).", "r²SCAN+rVV10 force constants in VASP, 4 runs (98 to 103 atoms): 865 to 1,079 s each on 16 vCPUs (AMD EPYC).", "r²SCAN+rVV10 elastic constants in VASP, 6 runs (98 to 103 atoms): 1,151 to 2,389 s each on 16 vCPUs (AMD EPYC, Intel Xeon).", "HSE06 levels in VASP, 4 runs (98 to 103 atoms): 258 to 331 s each on 16 vCPUs (AMD EPYC, Intel Xeon).", "r²SCAN optical spectrum in VASP, 4 runs (98 to 103 atoms): 1,848 to 3,591 s each on 16 vCPUs (AMD EPYC, Intel Xeon)."]}